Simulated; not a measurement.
{"title": "On fluorinated monoclinic HfO₂(-111), with 18.3 F per nm², one Hf atom takes 3 hfac in exchange for the surface's halide", "sort": "ligand exchange", "process": "A model of a step in thermal atomic layer etching. Materials and reagents are varied systematically, so this pair needn't be a known or workable etch.", "surface": "fluorinated monoclinic HfO₂(-111), with 18.3 F per nm². The reacting atom is one of the top Hf atoms, chosen for its bonds to F. As prepared it has 5 F and 3 O as neighbours, of which 1 F is terminal. But the starting surface here is a rebuilt form that a search found, 1.19 eV below the prepared one in r²SCAN+rVV10, in which the Hf atom has already come out onto the surface, 6.3 Å from its site, and has 6 F as neighbours. An O and an F have also traded sites 8 Å from that atom, which gives 0.2 eV of that gain.", "notation": "Each energy is that of its equation's right side less the left, so it's negative where energy is released. What isn't in square brackets is a gas. hfac is hexafluoroacetylacetonate.", "series": [{"series": "On fluorides and fluorinated surfaces, a metal atom takes 3 hfac in exchange for the surface's halide", "what_changes": "the surface", "here": "fluorinated monoclinic HfO₂(-111), with 18.3 F per nm²"}, {"series": "On surfaces of HfO₂ that end in a halide, a metal atom takes 3 hfac in exchange for the surface's halide", "what_changes": "the face or the site", "here": "fluorinated monoclinic HfO₂(-111), with 18.3 F per nm²"}, {"series": "On fluorinated monoclinic HfO₂(-111), with 18.3 F per nm², one Hf atom takes 3 of an anionic ligand in exchange for the surface's halide", "what_changes": "the ligand", "here": "hfac"}, {"series": "On fluorinated monoclinic HfO₂(-111), with 18.3 F per nm², one Hf atom takes one hfac after another", "what_changes": "their number", "here": 3}], "method": {"slab": "The slab was cut from the bulk crystal, with 3 trilayers, of which the lowest is held. Some of the top layer's O were each exchanged for two F, at places that were sought with the learned potential PET-MAD and ranked in r²SCAN+rVV10. That layer is an oxyfluoride, with about a quarter of the F below the surface. Its back has the same ending, which is held too. For this record DFT relaxed all but the 48 held atoms of the slab's 132 (Hf₃₆O₄₈F₄₈), in a periodic cell of 11.87 by 12.09 Å at 114° (1.31 nm²) that is 30 Å high.", "dft": "Plane-wave PAW DFT in our DFT code, with a cutoff of 570 eV (around which the plane waves fade out), the Γ point alone, Gaussian smearing of 0.02 eV and a dipole correction. Each gas is one molecule in a box, at the same cutoff. Structures were converged on r²SCAN+rVV10's own forces, to 0.03 eV/Å unless a doubt says otherwise, by our optimiser, in which a learned potential only chooses the next point. Each energy is then a single point with a search for lower electronic states, magnetic ones included. The values in HSE06-D3(BJ), rev-vdW-DF2, RPBE and ωB97M-V are such single points on r²SCAN+rVV10's structures, and not those methods' own minima or saddles. RPBE has no dispersion term, so can put a state that dispersion binds, as it does a large adsorbed molecule, far too high.", "search": "Each changed surface was searched with the potential PET-MAD-S 1.6, learned from r²SCAN without spin, with D3(BJ) added, in 432 to 816 relaxations from random starts, short hot dynamics, ligands placed anew and hops of anions. Only forms in which every ligand is whole and bonded to the reacting atom, and no other metal atom has moved by over 1.6 Å, were counted. Those counts include a deeper search, from new starts and with more moves of anions, for the starting surface, the surface with 2 hfac on its Hf atom and 2 F fewer, the surface with 3 hfac on its Hf atom and 3 F fewer and the surface without its Hf atom and 4 F. The prepared surface stays the start unless DFT puts another form over 0.1 eV lower. A further search began from a form of the state before that DFT had relaxed. More starts were then made from these states' forms and their relatives' (with other ligands, or more or fewer, on this slab or a like one), and most were first relaxed and ranked with a second learned potential. Such a start led DFT to the given form of [the starting surface], [the surface with 3 hfac on its Hf atom and 3 F fewer] and [the surface without its Hf atom and 4 F]. This record's counts and times leave out that ranking, and the starts that weren't kept. Molecules' shapes and spins were searched with the learned potential OrbMol-v2. DFT relaxed the lowest one or few of each, and its own lowest is given. A lower form may exist."}, "known_errors": ["This sort missed our check against the temperatures at which chlorosilanes and TiCl₄ begin to etch fluoride powders, which tests only an order. Over 17 cases, the energy of an atom's whole removal from one flat face in r²SCAN+rVV10 put 28 of 38 like pairs (74%) in the measured order, where the mark was 75% and chance gives 50%. Those cases rest on seven slabs, and no other ligand or sort of surface was tested.", "A search with twice the effort and another seed led DFT to a form of one of the changed surfaces over 0.1 eV lower in 11 of 46 repeated cases (by up to 1.33 eV). Those repeats were made without any deeper search. On halides, slabs with 1.5 to 2.1 times the atoms changed 12 cases' energies by 0.076 eV on average (2.1% of their mean size), and by at most 0.22. VASP, on the same structures and where it found the same total moments, changed 26 cases' energies by 0.035 eV on average (1.3% of their mean size), and by at most 0.18. A finer k-mesh changed 24 cases' energies by 0.007 eV on average (0.2% of their mean size), and by at most 0.08.", "With two or more ligands on the atom, one search alone can miss a far lower form. ", "Molecules and crystals passed our check of the changes between like cases, against measured or tabulated enthalpies, which include the vibrations that these energies lack. r²SCAN+rVV10's mean errors, with their shares of the enthalpies' mean size, were 0.17 eV (5%) for 19 sublimations of halides, 0.10 eV (9%) for 13 gaseous dimers and adducts, 0.31 eV (33%) for 9 gas reactions that each exchange two to four F for Cl (half of it from InF₃ alone) and 0.33 eV (35%) for 4 reactions that form gaseous acetylacetonates. In the first two groups its values mostly lie above the enthalpies. On r²SCAN+rVV10's structures the four shares were 4, 8, 50 and 52% in HSE06-D3(BJ); 11, 10, 39 and 46% in rev-vdW-DF2; 43, 42, 41 and 53% in RPBE; 4, 5, 35 and 24% in ωB97M-V.", "Energies are electronic ones, extrapolated to no smearing, with no zero-point, thermal or entropy terms and no spin–orbit coupling. They hold for this slab and coverage, and the slab's size wasn't varied for this case.", "These are differences between minima. No barrier was calculated, nor any decomposition of the ligands, and each gas is the one written molecule, though some would condense or form larger ones."], "doubts": ["Some of these results are doubtful; see the notes after them."], "values": [{"quantity": "energy to take up the last ligand from its acid", "definition": "[the surface with 2 hfac on its Hf atom and 2 F fewer] + Hhfac → [the surface with 3 hfac on its Hf atom and 3 F fewer] + HF", "eV": {"r²SCAN+rVV10": 0.01, "HSE06-D3(BJ)": 0.19, "rev-vdW-DF2": 0.19, "RPBE": 1.25, "ωB97M-V": -0.07}, "agreement": "The 4 methods with dispersion disagree on the sign, and span 0.26 eV."}, {"quantity": "energy for the atom to leave with its ligands", "definition": "[the surface with 3 hfac on its Hf atom and 3 F fewer] → [the surface without its Hf atom and 4 F] + HfF(hfac)₃", "eV": {"r²SCAN+rVV10": 3.44, "HSE06-D3(BJ)": 3.0, "rev-vdW-DF2": 2.37, "RPBE": -1.06, "ωB97M-V": 3.56}, "agreement": "The 4 methods with dispersion agree on the sign, and span 1.19 eV, or 35% of r²SCAN+rVV10's value. RPBE, without dispersion, has the opposite sign to r²SCAN+rVV10."}, {"quantity": "energy for the atom to leave as its plain halide", "definition": "[the starting surface] → [the surface without its Hf atom and 4 F] + HfF₄", "eV": {"r²SCAN+rVV10": 2.78, "HSE06-D3(BJ)": 2.59, "rev-vdW-DF2": 2.19, "RPBE": 1.03, "ωB97M-V": 2.87}, "agreement": "The 4 methods with dispersion agree on the sign, and span 0.68 eV, or 24% of r²SCAN+rVV10's value. RPBE, without dispersion, has the same sign as r²SCAN+rVV10."}, {"quantity": "energy of the whole removal from this site", "definition": "[the starting surface] + 3 Hhfac → [the surface without its Hf atom and 4 F] + HfF(hfac)₃ + 3 HF", "eV": {"r²SCAN+rVV10": 2.17, "HSE06-D3(BJ)": 2.13, "rev-vdW-DF2": 1.93, "RPBE": 1.85, "ωB97M-V": 2.1}, "agreement": "The 4 methods with dispersion agree on the sign, and span 0.24 eV, or 11% of r²SCAN+rVV10's value. RPBE, without dispersion, has the same sign as r²SCAN+rVV10."}], "notes": ["With 2 hfac, 1 of the surface's own O has changed site. That state's energy includes this, on which the methods can differ much.", "With 3 hfac, 1 of the surface's own O has changed site. That state's energy includes this, on which the methods can differ much.", "With 3 hfac, the Hf atom has moved 6.5 Å from its place in the rebuilt surface."], "states": {"about": "All of these are r²SCAN+rVV10's, unless a key names another method. An atom's number is its place in the cell, and a bonded neighbour is any atom within about 1.3 times the sum of the covalent radii. A slab's gap and edges are those of the whole thin slab at its k-points, surface states and underside included, so they aren't the material's own. Where a molecule has no bound empty level, its LUMO is a state of its box. The dipole is the whole cell's, and is positive where its positive end is on top. Numbers differ from state to state. Positions are those of the reacting atom, its ligands and their bonded neighbours, or of the atoms around a vacancy, with the vacuum along +z.", "each": [{"state": "the starting surface", "formula": "Hf₃₆O₄₈F₄₈", "other_starts_relaxed_by_dft_lie_higher_by_eV": [0.22, 0.35, 0.62, 0.67, 0.68, 0.76, 0.77, 0.9, 1.19], "bonded_neighbours_Å": {"Hf112": "F127 1.88, F131 1.89, F95 1.89, F125 2.19, F130 2.20, F128 2.22"}, "bonds_that_tie_it_to_the_surface_Å": {"Hf112": [2.19, 2.2, 2.22]}, "bader_charges_e": {"Hf112": 2.85}, "gap_eV": {"r²SCAN+rVV10": 5.09, "HSE06-D3(BJ)": 6.27}, "band_edges_from_the_vacuum_eV": {"r²SCAN+rVV10": {"highest_filled": -9.91, "lowest_empty": -4.83}, "HSE06-D3(BJ)": {"highest_filled": -10.78, "lowest_empty": -4.51}}, "dipole_e_Å": -0.24, "positions_Å": "F95 0.26 -3.77 18.75; Hf112 -0.50 -2.18 18.07; F125 -1.22 -0.74 16.59; F127 -1.98 -1.86 19.19; F128 0.85 -2.43 16.33; F130 -1.84 -3.41 16.84; F131 0.70 -0.86 18.68"}, {"state": "the surface with 2 hfac on its Hf atom and 2 F fewer", "formula": "Hf₃₆C₁₀H₂O₅₂F₅₈", "other_starts_relaxed_by_dft_lie_higher_by_eV": [0.0, 0.06, 0.3, 0.4, 1.99, 2.05, 2.05, 2.07], "bonded_neighbours_Å": {"Hf112": "F120 2.06, F101 2.09, F128 2.13, O131 2.08, O145 2.09, O157 2.09, O143 2.11"}, "bonds_that_tie_it_to_the_surface_Å": {"Hf112": [2.06, 2.09, 2.13]}, "ligands'_bonds_to_metal_atoms_Å": ["hfac: O131–Hf112 2.08, O143–Hf112 2.11", "hfac: O145–Hf112 2.09, O157–Hf112 2.09"], "rise_from_its_starting_place_Å": -0.14, "bader_charges_e": {"Hf112": 2.85, "O131": -1.21, "O143": -1.2, "O145": -1.21, "O157": -1.21, "sum over the ligands": -1.24}, "gap_eV": {"r²SCAN+rVV10": 3.17, "HSE06-D3(BJ)": 4.02}, "dipole_e_Å": 1.08}, {"state": "the surface with 3 hfac on its Hf atom and 3 F fewer", "formula": "Hf₃₆C₁₅H₃O₅₄F₆₃", "other_starts_relaxed_by_dft_lie_higher_by_eV": [0.35, 0.35, 0.44, 0.51, 0.68, 1.99, 2.12, 2.16], "bonded_neighbours_Å": {"Hf111": "O130 2.11, O156 2.11, O142 2.15, O170 2.16, O144 2.20, F129 2.11, F125 2.12, F123 2.17"}, "bonds_that_tie_it_to_the_surface_Å": {"Hf111": [2.11, 2.12, 2.17]}, "ligands'_bonds_to_metal_atoms_Å": ["hfac: O130–Hf111 2.11, O142–Hf111 2.15", "hfac: O144–Hf111 2.20, O156–Hf111 2.11", "hfac: O158–Hf103 2.11, O170–Hf111 2.16"], "rise_from_its_starting_place_Å": -0.05, "bader_charges_e": {"Hf111": 2.88, "O130": -1.22, "O142": -1.2, "O144": -1.2, "O156": -1.22, "O158": -1.25, "O170": -1.23, "sum over the ligands": -2.04}, "gap_eV": {"r²SCAN+rVV10": 3.07, "HSE06-D3(BJ)": 3.9}, "band_edges_from_the_vacuum_eV": {"r²SCAN+rVV10": {"highest_filled": -7.41, "lowest_empty": -4.33}, "HSE06-D3(BJ)": {"highest_filled": -7.9, "lowest_empty": -4.0}}, "dipole_e_Å": 0.9, "positions_Å": "Hf103 -1.77 -0.38 14.69; Hf111 -5.74 1.61 18.02; F123 -6.78 2.90 16.61; F125 -4.48 1.90 16.33; F129 -6.99 0.36 16.85; O130 -5.58 3.55 18.83; C131 -6.43 4.41 19.23; C132 -5.78 5.75 19.60; F133 -4.97 6.16 18.64; F134 -6.69 6.70 19.85; F135 -5.05 5.58 20.72; C136 -7.78 4.21 19.43; C137 -8.32 2.94 19.22; C138 -9.79 2.67 19.57; F139 -9.84 1.83 20.62; F140 -10.46 3.78 19.90; F141 -10.40 2.09 18.54; O142 -7.72 1.92 18.79; H143 -8.40 5.01 19.77; O144 -3.68 1.97 18.69; C145 -3.21 2.16 19.84; C146 -1.84 2.84 19.86; F147 -2.02 4.17 19.96; F148 -1.17 2.59 18.74; F149 -1.10 2.45 20.91; C150 -3.84 1.86 21.05; C151 -5.07 1.24 21.05; C152 -5.78 0.90 22.36; F153 -4.97 1.06 23.42; F154 -6.23 -0.35 22.36; F155 -6.82 1.73 22.51; O156 -5.76 0.93 20.02; H157 -3.34 2.07 21.98; O158 -1.78 -0.27 16.80; C159 -1.73 -0.81 17.94; C160 -0.35 -0.86 18.62; F161 -0.02 -2.10 18.98; F162 0.59 -0.36 17.85; F163 -0.42 -0.11 19.75; C164 -2.78 -1.37 18.67; C165 -4.14 -1.16 18.48; C166 -5.07 -2.12 19.25; F167 -6.35 -1.81 19.06; F168 -4.87 -3.38 18.83; F169 -4.81 -2.09 20.57; O170 -4.69 -0.27 17.79; H171 -2.49 -2.04 19.47"}, {"state": "Hhfac", "formula": "C₅H₂O₂F₆", "bonded_neighbours_Å": {"H1": "O14 1.01"}, "bader_charges_e": {"H1": 0.65, "O14": -1.16}}, {"state": "HF", "formula": "HF", "bonded_neighbours_Å": {"H1": "F2 0.92"}, "bader_charges_e": {"H1": 0.72, "F2": -0.72}}, {"state": "the surface without its Hf atom and 4 F", "formula": "Hf₃₅O₄₈F₄₄", "other_starts_relaxed_by_dft_lie_higher_by_eV": [0.29, 0.32, 0.35, 0.35, 0.69, 0.93, 1.0, 1.0, 1.02, 1.18], "bonded_neighbours_Å": {"F124": "Hf105 1.89", "F126": "Hf111 1.89", "F121": "Hf103 1.89", "Hf105": "F124 1.89, F100 2.22, O93 2.11, O110 2.14, O88 2.18, O86 2.21, O80 2.23", "F123": "Hf106 1.90", "Hf112": "F127 1.87, F116 2.10, F99 2.22, F113 2.43, O85 2.05, O110 2.12, O88 2.14", "Hf106": "F123 1.90, F119 2.18, O89 2.10, O108 2.12, O85 2.14, O91 2.23, O79 2.27"}, "gap_eV": {"r²SCAN+rVV10": 5.04, "HSE06-D3(BJ)": 6.23}, "dipole_e_Å": -0.01, "positions_Å": "Hf105 -3.50 9.35 14.50; Hf106 2.61 13.06 14.53; Hf112 -0.61 10.79 15.18; F121 -6.46 10.78 16.63; F123 2.82 12.85 16.41; F124 -3.72 9.42 16.38; F126 -7.11 7.24 16.94"}, {"state": "HfF(hfac)₃", "formula": "HfC₁₅H₃O₆F₁₉", "other_starts_relaxed_by_dft_lie_higher_by_eV": [0.08], "bonded_neighbours_Å": {"Hf1": "F2 1.90, O3 2.13, O29 2.13, O31 2.13, O43 2.17, O17 2.18, O15 2.18"}, "bader_charges_e": {"Hf1": 2.8, "F2": -0.69, "O3": -1.21, "O15": -1.22, "O17": -1.22, "O29": -1.21, "O31": -1.21, "O43": -1.22}, "homo_lumo_gap_eV": {"r²SCAN+rVV10": 3.24, "HSE06-D3(BJ)": 4.09}, "positions_Å": "Hf1 9.85 10.78 11.49; F2 8.21 10.35 12.36; O3 10.42 8.97 12.46; C4 11.38 8.16 12.30; C5 11.59 7.21 13.49; F6 10.48 6.50 13.71; F7 11.87 7.93 14.58; F8 12.60 6.36 13.28; C9 12.20 8.06 11.18; C10 11.95 8.88 10.08; C11 12.79 8.73 8.81; F12 12.00 8.43 7.77; F13 13.72 7.78 8.92; F14 13.40 9.89 8.54; O15 11.07 9.77 10.00; H16 12.98 7.32 11.14; O17 10.47 12.43 10.23; C18 10.36 12.64 8.99; C19 11.25 13.78 8.49; F20 10.93 14.92 9.12; F21 11.13 13.99 7.17; F22 12.53 13.51 8.76; C23 9.53 11.96 8.11; C24 8.68 10.98 8.59; C25 7.71 10.27 7.63; F26 7.83 10.71 6.38; F27 6.45 10.45 8.03; F28 7.97 8.95 7.64; O29 8.59 10.58 9.79; H30 9.52 12.22 7.06; O31 9.61 12.52 12.70; C32 10.40 13.42 13.09; C33 9.69 14.68 13.62; F34 10.56 15.62 14.01; F35 8.92 14.36 14.66; F36 8.92 15.20 12.65; C37 11.79 13.36 13.08; C38 12.42 12.19 12.67; C39 13.95 12.07 12.74; F40 14.29 11.07 13.55; F41 14.53 13.19 13.18; F42 14.43 11.80 11.52; O43 11.86 11.15 12.23; H44 12.37 14.19 13.45"}, {"state": "HfF₄", "formula": "HfF₄", "bonded_neighbours_Å": {"Hf1": "F5 1.89, F2 1.89, F4 1.89, F3 1.89"}, "bader_charges_e": {"Hf1": 2.78, "F5": -0.69}}]}, "notes_on_the_results": {"doubts": ["In the surface with 2 hfac on its Hf atom and 2 F fewer the ligands come within 2.8 Å of their periodic images, so its energy is that of a crowded layer.", "In the surface with 3 hfac on its Hf atom and 3 F fewer the ligands come within 2.4 Å of their periodic images, so its energy is that of a crowded layer."]}, "run_times": ["r²SCAN+rVV10 relaxation in our DFT code, with the learned potential PET-MAD choosing the steps, 53 runs (127 to 171 atoms): 49 to 982 s each on 16 vCPUs (AMD EPYC, AMD EPYC 9755, Intel Xeon).", "r²SCAN+rVV10 single point in our DFT code, with a search for lower electronic states, 53 runs (127 to 171 atoms): 107 to 796 s each on 16 vCPUs (AMD EPYC, AMD EPYC 9755, Intel Xeon).", "search for low forms with the learned potential PET-MAD and D3(BJ), 15 runs (127 to 171 atoms): 1,210 to 7,821 s each on 16 vCPUs (AMD EPYC, Intel Xeon).", "search for low forms with the learned potential PET-MAD and D3(BJ), 2 runs (132 atoms): 2,645 to 3,143 s each on 32 vCPUs (AMD EPYC).", "rev-vdW-DF2 single point in our DFT code, with a search for lower electronic states, 5 runs (127 to 171 atoms): 71 to 304 s each on 16 vCPUs (AMD EPYC, AMD EPYC 9755, Intel Xeon).", "RPBE single point in our DFT code, with a search for lower electronic states, 5 runs (127 to 171 atoms): 51 to 252 s each on 16 vCPUs (AMD EPYC, AMD EPYC 9755, Intel Xeon).", "HSE06-D3(BJ) single point in our DFT code, with a search for lower electronic states, 4 runs (127 to 171 atoms): 23 to 35 s each on one H100.", "ωB97M-V single point in our DFT code, with a search for lower electronic states, 4 runs (127 to 171 atoms): 56 to 64 s each on one H100.", "HSE06-D3(BJ) single point in our DFT code, with a search for lower electronic states (158 atoms): 1,581 s on 16 vCPUs (Intel Xeon).", "ωB97M-V single point in our DFT code, with a search for lower electronic states (158 atoms): 3,130 s on 16 vCPUs (Intel Xeon).", "search for a molecule's low forms with the learned potential OrbMol-v2, 4 runs (2 to 44 atoms): 16 to 222 s each on 8 vCPUs (AMD EPYC, Intel Xeon).", "r²SCAN+rVV10 relaxation of a molecule in our DFT code, with the learned potential OrbMol-v2 choosing the steps, 5 runs (2 to 44 atoms): 12 to 130 s each on 16 vCPUs (AMD EPYC).", "r²SCAN+rVV10 single point of a molecule in our DFT code, with a search for lower electronic states, 3 runs (15 to 44 atoms): 29 to 102 s each on 16 vCPUs (AMD EPYC).", "rev-vdW-DF2 single point of a molecule in our DFT code, with a search for lower electronic states, 2 runs (15 to 44 atoms): 20 to 55 s each on 16 vCPUs (AMD EPYC).", "RPBE single point of a molecule in our DFT code, with a search for lower electronic states, 2 runs (15 to 44 atoms): 13 to 36 s each on 16 vCPUs (AMD EPYC).", "HSE06-D3(BJ) single point of a molecule in our DFT code, with a search for lower electronic states, 3 runs (5 to 44 atoms): 11 to 19 s each on one H200.", "ωB97M-V single point of a molecule in our DFT code, with a search for lower electronic states, 2 runs (15 to 44 atoms): 22 to 44 s each on one H200.", "r²SCAN+rVV10 single point of a molecule in our DFT code, with a search for lower electronic states, 2 runs (2 to 5 atoms): 32 to 57 s each on 8 vCPUs (AMD EPYC).", "rev-vdW-DF2 single point of a molecule in our DFT code, with a search for lower electronic states, 2 runs (2 to 5 atoms): 18 to 22 s each on 8 vCPUs (AMD EPYC).", "RPBE single point of a molecule in our DFT code, with a search for lower electronic states, 2 runs (2 to 5 atoms): 9 to 11 s each on 8 vCPUs (AMD EPYC).", "HSE06-D3(BJ) single point of a molecule in our DFT code, with a search for lower electronic states (2 atoms): 19 s on 8 vCPUs (AMD EPYC).", "ωB97M-V single point of a molecule in our DFT code, with a search for lower electronic states (2 atoms): 66 s on 8 vCPUs (AMD EPYC).", "ωB97M-V single point of a molecule in our DFT code, with a search for lower electronic states (5 atoms): 17 s on one H100."]}